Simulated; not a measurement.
{"formula": "Ni3OF5", "space_group": "Amm2", "property": "band gap and magnetic moments under pressure", "method": {"name": "r²SCAN+U (U = 2.4 eV on Ni), from cells of slightly less and more volume with the shape and atoms relaxed, at 0 K", "program": "dft", "known_error": "In our tests of r²SCAN on nine mostly stiff crystals without moments, the gap's dE/d ln V was on average 1.0 eV from the measured one and its dE/dP 7 meV per GPa, though a soft crystal's error per GPa can be many times that, and those tests say nothing of a magnet's slopes."}, "notes": ["The remaining notes are on the crystal's structure and ground state.", "In our tests on five chlorides and bromides, the gap in r²SCAN with a U was up to 1.5 eV too narrow. We have tested no fluoride, whose gap may be several eV too narrow.", "r²SCAN+U can choose the wrong magnetic order, or give one to a crystal that really has none."], "structure": {"cell": {"a": 9.164, "b": 6.65, "c": 6.508}, "sites": [["Ni", "2a", 0, 0, 0], ["Ni", "2b", 0.5, 0, 0.4969], ["Ni", "4c", 0.1712, 0, 0.4986], ["Ni", "4c", 0.3332, 0, 0.0178], ["O", "4c", 0.3336, 0, 0.3112], ["F", "2a", 0, 0, 0.3046], ["F", "2a", 0, 0, 0.6944], ["F", "4c", 0.3348, 0, 0.7095], ["F", "4e", 0.5, 0.1978, 0.0085], ["F", "8f", 0.1664, 0.1976, 0.0039]], "relaxed_in": "r²SCAN+U (U = 2.4 eV on Ni)", "starting_structure": "a calculated one from the Alexandria database"}, "values": {"gap_slope_with_pressure_meV_per_GPa": -33.3, "gap_slope_with_log_volume_eV": 4.09, "least_direct_gap_slope_with_log_volume_eV": 4.09, "log_moment_slope_with_log_volume": 0.04, "hydrostatic_bulk_modulus_GPa": 123}, "ground_state": {"method": "r²SCAN+U", "program": "dft", "energy_above_hull_meV_per_atom": 68, "band_gap_eV": 1.12, "magnetic_order": "antiferromagnetic"}, "notes_on_the_results": {"notes": ["With 2% less and more volume (steps of 0.02 in ln V), and the shape and atoms relaxed, in the same magnetic order, the pressure changes by +2.57 and −2.33 GPa, which is a bulk modulus of 123 GPa. Each 1% of volume changes a by 0.23%, b by 0.38% and c by 0.39%.", "The r²SCAN+U gap changes by −81 meV when squeezed and by +82 meV when stretched, so dE/d ln V is 4.09 eV and dE/dP is −33.3 meV per GPa.", "The gap stays direct, so the least direct gap has nearly the same slope.", "The integral of the spin density's size, which is 0.77 μB per atom, changes by −0.08% when squeezed and by +0.08% when stretched, so d ln m/d ln V is 0.04."]}, "run_times": {"this_property": ["r²SCAN+U relaxation in a fixed cell, 6 runs (36 atoms, 96 k-points, spin-polarised): from 52 s to 2.1 min (both of those: 3 steps) on 16 vCPUs, summing to 10 min.", "r²SCAN+U single point with band energies, 3 runs (36 atoms, 96 k-points, spin-polarised): from 78 s (bands at 48 k-points) to 3.1 min (bands at 47 k-points) on 16 vCPUs (Intel Xeon), summing to 6.0 min.", "Together these used 4.4 vCPU-hours."]}}